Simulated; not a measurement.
{"formula": "YCoC2", "space_group": "Cc", "property": "relaxed structure and formation energy", "method": {"name": "r²SCAN", "program": "dft", "known_error": "On magnetic metals in our tests, it missed measured formation enthalpies by 0.08 eV per atom and volumes by 2% on average. Its competing phases and elements may have used any of our builds. Put on one zero, their energies agreed within 0.13 meV per atom in nine of ten, but about one magnetic run in fifty ended in another state."}, "notes": ["A learned potential took the relaxation's first steps, and DFT finished it. No distortion of lower symmetry was looked for, except any that an order of spins or orbitals brings, so the crystal may be unstable against one.", "The hull is built from a list of measured and predicted phases of these elements, in the same method. Most of those were relaxed by a learned potential and then loosely by DFT, which in a few left the potential's cell as it was.", "In our tests the cohesive energies of 22 transition metals missed by 0.4 eV per atom on average, and a compound carries its elements' errors in proportion.", "A label such as C1 counts that element's sites, in the structure's order.", "The formation energy is relative to hcp Y (ferromagnetic in r²SCAN, unlike the real metal; the moments lower that metal by about 40 meV per Y atom), ferromagnetic fcc Co (lower in r²SCAN than its usual form) and graphite.", "r²SCAN puts the magnetic metals Cr, Fe and Co too low in energy beside many of their compounds, so one that has been made can seem unstable, most of all where that element is among its competing phases. In our tests, the formation energies of CoSb, Co₂P, Zr₂Co, HfCo₂, FeGe, FeSi and Cr₃Si lay about 0.1 to 0.2 eV per atom above measured ones, but those of Pt's alloys with Cr or Fe (CrPt₃, FePt, FePt₃ and Fe₃Pt) lay about as far below."], "caution": "Some of these results are doubtful; see the notes after them.", "values": {"formation_energy_eV_per_atom": -0.388, "energy_above_hull_meV_per_atom": 0, "cohesive_energy_eV_per_atom": 6.41, "band_gap_eV": 0.0, "states_at_fermi_level_per_eV_per_atom": 0.19, "unenhanced_sommerfeld_coefficient_mJ_per_K2_per_mol_of_atoms": 0.45, "density_g_per_cm3": 5.96, "volume_Å3_per_atom": 11.97, "magnetic_order": "antiferromagnetic", "kind_of_order_is_decided_in_this_method": false, "net_moment_μB_per_formula_unit": 0.0, "dimensions_of_bonding": 3, "is_polar": true, "nearest_neighbours_Å": {"C–C": 1.38, "Co–C": 1.9, "Y–C": 2.61}, "neighbours": {"Y": "8 C at 2.61 to 2.70 Å, 6 Co at 2.92 to 2.97 Å and 6 Y (4 at 3.66 and 2 at 3.71 Å)", "Co": "4 C at 1.90 to 1.96 Å and 6 Y at 2.92 to 2.97 Å", "C1": "1 C at 1.38 Å, 2 Co at 1.91 and 1.93 Å and 4 Y (2 at 2.63, 1 at 2.67 and 1 at 2.70 Å)", "C2": "1 C at 1.38 Å, 2 Co at 1.90 and 1.96 Å and 4 Y at 2.61 to 2.67 Å"}, "shortest_distances_of_other_pairs_Å": {"Co–Co": 3.66}, "lowest_mixture_of_other_formulas": [{"formula": "Y2CoC4", "space_group": "Ibam", "share_of_atoms": 0.875, "formation_energy_eV_per_atom": -0.369, "structure_is_by_analogy": true}, {"formula": "Co", "share_of_atoms": 0.125}], "energy_above_that_mixture_meV_per_atom": -65}, "structure": {"cell": {"a": 5.169, "b": 5.178, "c": 7.283, "beta": 100.75}, "sites": [["Y", "4a", 0, 0.0682, 0], ["Co", "4a", 0.056, 0.4314, 0.6951], ["C", "4a", 0.3262, 0.1835, 0.7745], ["C", "4a", 0.4826, 0.0745, 0.9297]], "relaxed_in": "r²SCAN", "before_relaxation": {"source": "a calculated one from the Alexandria database", "space_group": "Cc", "cell": {"a": 5.2, "b": 5.206, "c": 7.331, "beta": 100.74}, "sites": [["Y", "4a", 0, 0.0691, 0], ["Co", "4a", 0.0572, 0.4312, 0.6925], ["C", "4a", 0.326, 0.1837, 0.7739], ["C", "4a", 0.482, 0.0746, 0.9279]]}}, "notes_on_the_results": {"notes": ["The states at the Fermi level are averaged over about 0.1 eV. Its bands overlap so little that this average may be what gives it most of them, so they and the Sommerfeld coefficient are only rough.", "Through its 8 C, Y shares faces with 4 Y, edges with 2 Y and 8 Co, and corners with 8 Y. Through its 4 C, Co shares edges with 8 Y, and corners with 4 Co (Co–C–Co 145 to 148°).", "Another structure of this formula, one from the Materials Project in space group Amm2, lies 6 meV per atom above the crystal.", "The relaxed crystal is itself among the listed phases, one built by analogy with a form of SmCoC₂.", "The magnetic order is undecided, since the lowest states are too close to rank with confidence. DFT often gives a metal weak moments that the real one lacks, so this one's may not be real.", "It has no gap, as the valence and conduction bands overlap, by at least 0.10 eV."]}, "run_times": {"relaxation_and_ground_state": ["The learned potential PET-OMat, first guess at the structure, which DFT may not use (8 atoms): 9 s on 4 vCPUs (AMD EPYC).", "r²SCAN single point, 4 runs (8 atoms): from 12 s (512 k-points, light settings) to 17 s (128 k-points, spin-polarised) on 4 vCPUs (AMD EPYC), summing to 55 s.", "r²SCAN single point, 9 runs: from 9 s (8 atoms, 980 k-points) to 37 s (16 atoms, 256 k-points, spin-polarised, light settings) on 16 vCPUs (AMD EPYC), summing to 3.7 min.", "r²SCAN relaxation, 2 runs: 12 s (8 atoms, 392 k-points, 6 steps) and 55 s (16 atoms, 490 k-points, spin-polarised, 5 steps) on 16 vCPUs (AMD EPYC).", "r²SCAN single point with band energies, 3 runs (16 atoms, 490 k-points, spin-polarised): from 36 s (bands at 40 k-points) to 64 s (bands at 344 k-points) on 16 vCPUs (AMD EPYC), summing to 2.3 min.", "Together these used 2.0 vCPU-hours."]}}